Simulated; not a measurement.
{"formula": "ScTi5Ga3", "space_group": "P6_3/mcm", "property": "orbital make-up of the electronic states", "method": {"name": "r²SCAN, with Löwdin's projections of the states", "program": "our DFT code", "known_error": "In our tests on 61 crystals, our DFT code and VASP agreed within 0.05 eV on a centre and 1 point on a share nine times in ten, but another choice of orbitals often changes a share by 10 to 60% of itself, and typically moves a centre by 0.1 eV, or by 0.3 for an early metal's d and 0.7 for a metal's p."}, "notes": ["Our DFT code projects the states on free atoms' orbitals, made orthogonal by Löwdin's method, and our own script averages over energy, so counts and shares are approximate.", "A shell's centre is the mean energy of the middle 80% of its filled states, over all its element's atoms, and its marks are the means around their 10% and 90% points. Its count includes its share of the bonds, so a formally empty shell has one too.", "Energies are from the Fermi level, and states are counted down to −17 eV. A shell may have gaps between its marks, so its centre is a mean and needn't be a level. Weight in a distant band can pull a mark far out, and the centre too.", "Densities of states are of both spins, and are converged to about 5%, except beside narrow peaks and in dips. Those at the Fermi level are averaged over about 0.1 eV, so beside a steep edge they take in its tail.", "The rest of the states lies in shells that aren't named, such as most elements' outer s, or in no orbital, as between the atoms. Most metals' empty p shells aren't projected on, so their neighbours' counts and shares take in part of that weight.", "The d shell of Sc is wide enough to take in part of the neighbours' states, so its weight in the filled states and at the Fermi level can be too high.", "The remaining notes are on the crystal's structure and ground state.", "r²SCAN can give a metal moments that are too large, or that the real one lacks, and can choose the wrong order."], "caution": "The crystal's structure or ground state is in some doubt; see the notes after the results.", "values": {"filled_shells": {"Sc 3d": {"electrons_per_atom": 1.9, "centre_eV": -1.46, "lower_mark_eV": -4.9, "upper_mark_eV": -0.3}, "Ti 3d": {"electrons_per_atom": 2.9, "centre_eV": -1.4, "lower_mark_eV": -3.8, "upper_mark_eV": -0.3}, "Ga 4s": {"electrons_per_atom": 1.2, "centre_eV": -6.81, "lower_mark_eV": -8.0, "upper_mark_eV": -4.5}, "Ga 4p": {"electrons_per_atom": 2.7, "centre_eV": -2.38, "lower_mark_eV": -4.5, "upper_mark_eV": -1.0}}, "states_at_the_fermi_level_per_eV_per_atom": 0.76, "mean_states_per_eV_per_atom_in_ranges_from_the_fermi_level": {"−1.5 to 0 eV": 0.89, "−0.3 to 0 eV": 0.71, "0 to 0.3 eV": 0.93, "0 to 1.5 eV": 1.0}, "shares_at_the_fermi_level_percent": {"Ti 3d": 80, "Sc 3d": 9, "Ga 4p": 5, "Ga 4s": 1, "the rest": 5}, "states_at_the_fermi_level_per_eV_per_atom_of_its_element": {"Sc 3d": 0.59, "Ti 3d": 1.09, "Ga 4s": 0.012, "Ga 4p": 0.12}}, "structure": {"cell": {"a": 7.89, "c": 5.601}, "sites": [["Sc", "2b", 0, 0, 0], ["Ti", "4d", "1/3", "2/3", 0], ["Ti", "6g", 0.3447, 0, 0.25], ["Ga", "6g", 0.6703, 0, 0.25]], "relaxed_in": "r²SCAN", "starting_structure": "a calculated one from the Alexandria database"}, "ground_state": {"method": "r²SCAN", "program": "our DFT code", "energy_above_hull_meV_per_atom": 46, "magnetic_order": "antiferromagnetic"}, "notes_on_the_results": {"notes": ["Within 1.5 eV of the Fermi level the density of states, per eV and atom and averaged over about 0.1 eV, is highest (1.46) at +1.25 eV. Within 1.5 eV of the Fermi level it is lowest (0.49) at +0.55 eV.", "The remaining notes are on the crystal's structure and ground state.", "In its magnetic order, a distortion shifts atoms by up to 0.02 Å, which is averaged out in the structure that is given."]}, "run_times": {"this_property": ["Our DFT code, r²SCAN single point with density of states (18 atoms, 175 k-points, 1,200-point k-mesh for the density of states, spin-polarised): 5.8 min on 16 vCPUs (Intel Xeon)."]}}